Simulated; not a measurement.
{"material": "amorphous SiO₂/largely crystalline HfO₂ with an oxide layer of Nb, at 10.9×10¹⁴ cations/cm²", "family": "thinner and thicker dipole layers between amorphous silica and largely crystalline hafnia", "design": {"dopant": "Nb", "codopant": null, "share": 50, "cations": 12}, "added_cations_1e14_per_cm2": {"Nb": 10.88}, "method": "Learned potentials made this structure. NEP89 quenched the two films, and PET-MAD relaxed them, and then, with every mass set to 25 u, melted the middle of the stack at 5000 K, held it at 3200 K for 4.5 ps, cooled it to 1400 K in 9 ps and then to 100 K, and relaxed it. r²SCAN at 500 eV (PAW, Γ point, dipole correction) then relaxed it for up to 12 steps, towards 0.12 eV/Å. Atoms tagged 0 stayed where the potentials put them, and those tagged 2 moved as one body. The undoped stacks' and crystalline oxides' values were calculated beforehand in the DFT code, with the same PAW files. A threshold shift is the vacuum step of a blank, which is the same stack with a layer of HfO₂, less this stack's. The blank's layer has as many cations as this one. What HSE06 adds to the blank is taken from a blank with eight. No cell was tested for whether bonds still join the silica to the hafnia.", "check_against_measurements": "At this dose the method failed its check. With La, Al and Y, mean shifts from the blank were 0.37 V off, where predicting no shift gives 0.29, though the three came out in the measured order. From the stack with no layer, which wasn't the check's zero, they were 0.20 V off. The measured values were interpolated or scaled from other doses, and the other elements and quantities are unchecked at this one. No measured shift was compared for Nb.", "limits": "There is no silicon channel, gate metal or fixed charge, and the layer was put at the interface by hand. The potentials have no explicit long-range electrostatics. PET-MAD's energies favour large dipoles more than r²SCAN's do, so it probably exaggerates differences between layers. The slab's free faces can set its gap. The melt's height is fixed by an assumed volume for each oxide, which the added thickness mostly repeats.", "note": "This is one small glass. Its step scatters from glass to glass by 0.6 to 1.2 V, depending on the layer, so only the mean of many is a prediction. A state's shares are as the DFT code divides it among the atoms, and another division would give other shares.", "zero_of_the_shifts": "The blank only adds HfO₂ to HfO₂, which should shift nothing, yet its vacuum step lies 0.41 ± 0.05 V from that of the stack with no layer, for an unknown cause. So the zero of these shifts is unsure by about that much, and those from the blank were mostly more negative than the measured ones.", "threshold_shift_of_all_cells_V": {"mean": -0.447, "standard_error": 0.063, "cells": 127, "mean_from_the_stack_with_no_layer": -0.03}, "r2SCAN": {"vacuum_step_hafnia_less_silica_eV": -1.711, "slab_gap_eV": 3.253, "highest_filled_state_shares": {"Si": 0.0, "O": 0.95, "Hf": 0.05, "Nb": 0.0}, "lowest_empty_state_shares": {"Si": 0.0, "O": 0.31, "Hf": 0.02, "Nb": 0.67}, "threshold_shift_V": 0.188, "largest_force_left_eV_per_angstrom": 0.098, "dopants": {"Nb": {"effective_coordination_number": 5.07, "oxygen_bond_angstrom": 1.947, "share_of_its_oxygens_on_Si": 0.23, "share_of_its_oxygens_on_Hf": 0.4}}, "Si_O_Si_bridges": 44, "oxygens_on_one_Si": 9, "O_O_bonds": 0}, "structure_from_the_learned_potentials": {"cell_angstrom": [10.5, 10.5, 31.0], "elements": "Si O O O O O O O O O Si Si O Si O O O O O Si O O Si Si Si O O Si O O O O O Si Si Si Si O O O Si O Si O O Si O Si O O O O O O O Si Si O O Si O Si Si O O Si O O O O O Si Hf Hf O Hf Hf O O O Hf O Hf O O O O O O O O O O O Hf Hf O O O O O O O O O O O Hf O O O Hf O Hf Hf O Hf O O Hf O Hf Hf O O Hf O O Hf O O Hf Hf O Hf O O O Hf O Hf O O Hf O Nb O O O O O O O O Nb O O O O O O Nb O O O Nb O Nb O O Nb O O O O Nb O O O Nb Nb Nb O O Nb Nb", "tags": "010010000000111110100001100110100011110101010110101010110010011000011110111212122212222222211122112221121221121212111212122211122111212111121221111111111111111111111111111111111111111111", "positions_angstrom": [[1.001, 0.464, 6.076], [0.418, 9.857, 10.311], [0.733, 9.462, 5.45], [10.414, 1.648, 5.735], [2.292, 0.451, 11.767], [9.079, 9.995, 8.414], [3.467, 5.588, 7.289], [7.79, 6.24, 5.088], [2.524, 7.428, 5.463], [0.857, 7.606, 7.401], [3.625, 1.691, 6.54], [9.263, 5.832, 5.671], [0.12, 3.797, 10.452], [3.374, 1.65, 11.549], [2.408, 2.942, 11.588], [9.336, 5.876, 11.631], [0.534, 7.698, 12.048], [1.061, 4.887, 7.638], [8.443, 3.514, 12.126], [0.24, 6.236, 8.031], [2.949, 3.075, 7.027], [9.174, 3.035, 7.768], [0.988, 7.881, 5.799], [0.289, 6.388, 11.182], [1.709, 4.081, 10.74], [4.939, 6.402, 5.14], [7.831, 2.153, 5.71], [9.782, 2.394, 10.508], [0.201, 6.574, 9.587], [4.55, 7.909, 7.221], [4.567, 1.537, 15.697], [6.599, 3.22, 7.768], [0.977, 0.293, 7.682], [2.572, 4.368, 7.901], [8.073, 4.924, 11.35], [10.497, 0.106, 8.925], [10.33, 8.426, 13.293], [7.358, 9.054, 10.262], [10.41, 6.859, 5.079], [4.77, 9.492, 9.933], [3.802, 6.824, 6.255], [8.246, 2.292, 9.937], [9.294, 2.764, 6.144], [7.808, 4.707, 9.736], [5.089, 1.95, 5.872], [5.861, 8.412, 10.556], [2.71, 4.188, 9.471], [7.906, 3.385, 8.745], [10.21, 1.549, 11.825], [3.947, 0.714, 7.774], [9.769, 6.504, 16.067], [9.305, 6.053, 7.295], [0.11, 1.636, 9.364], [6.349, 5.993, 7.25], [6.899, 5.637, 12.201], [3.17, 0.662, 15.944], [7.565, 9.588, 8.744], [6.233, 4.165, 5.314], [3.329, 6.81, 14.951], [6.339, 5.727, 5.644], [6.504, 0.295, 8.518], [4.905, 0.392, 9.086], [0.678, 0.21, 11.697], [2.498, 0.951, 5.628], [7.126, 8.416, 7.725], [6.422, 2.822, 6.181], [9.533, 4.225, 5.419], [1.598, 5.483, 11.514], [5.689, 7.136, 9.545], [7.12, 0.455, 18.521], [4.354, 1.461, 10.247], [5.906, 7.376, 7.956], [1.893, 10.244, 21.731], [8.795, 8.284, 21.698], [8.529, 4.099, 20.21], [8.786, 6.948, 25.493], [4.906, 2.551, 21.69], [1.782, 8.202, 23.908], [6.746, 1.674, 21.869], [1.786, 0.227, 24.103], [3.535, 9.614, 24.392], [5.285, 8.202, 23.91], [5.295, 7.424, 18.593], [0.038, 5.798, 25.916], [3.535, 2.991, 25.863], [8.785, 5.475, 24.107], [0.035, 8.238, 25.865], [5.283, 2.951, 23.907], [7.031, 2.99, 25.862], [7.034, 8.24, 25.868], [3.536, 0.551, 25.917], [0.616, 1.349, 21.741], [3.64, 9.344, 22.272], [0.619, 8.2, 14.661], [3.535, 4.363, 24.392], [0.035, 9.612, 24.395], [1.746, 5.215, 20.837], [4.973, 6.612, 20.604], [0.036, 2.989, 25.861], [7.034, 0.55, 25.921], [1.786, 2.952, 23.907], [7.007, 9.544, 22.198], [9.297, 6.614, 20.768], [3.536, 5.8, 25.919], [3.579, 4.122, 22.255], [8.784, 8.202, 23.91], [5.287, 0.226, 24.103], [7.024, 5.434, 20.628], [5.715, 9.081, 19.994], [5.284, 5.477, 24.103], [9.643, 0.749, 17.961], [7.035, 9.613, 24.396], [3.153, 1.478, 21.945], [1.787, 6.947, 25.49], [1.76, 3.082, 21.691], [8.697, 1.291, 20.575], [5.355, 8.253, 21.792], [8.784, 0.226, 24.107], [5.472, 4.067, 20.35], [5.286, 1.698, 25.49], [7.164, 6.062, 14.942], [8.785, 1.698, 25.492], [5.284, 6.948, 25.492], [7.033, 5.801, 25.917], [9.53, 4.122, 14.695], [3.618, 5.115, 20.205], [7.119, 4.231, 22.325], [0.036, 0.55, 25.917], [1.786, 1.699, 25.49], [5.722, 3.623, 17.481], [4.238, 8.738, 17.418], [4.367, 2.364, 18.366], [7.034, 4.364, 24.392], [5.95, 8.323, 14.558], [0.036, 4.363, 24.391], [9.719, 8.219, 18.228], [0.11, 2.759, 16.776], [9.223, 9.592, 16.15], [10.378, 5.067, 20.116], [1.788, 5.477, 24.1], [8.552, 2.878, 21.855], [3.531, 8.241, 25.862], [8.784, 2.952, 23.908], [10.471, 1.237, 19.7], [4.473, 4.262, 14.964], [7.062, 7.149, 13.452], [1.642, 5.081, 15.809], [0.076, 9.291, 22.188], [0.575, 3.052, 19.848], [6.887, 8.378, 17.591], [5.18, 1.295, 19.971], [3.446, 9.758, 15.197], [4.262, 1.968, 12.882], [7.066, 7.048, 21.877], [8.312, 9.463, 17.899], [3.242, 3.088, 19.881], [1.538, 10.389, 19.717], [5.829, 8.026, 12.093], [0.082, 9.976, 12.985], [1.812, 1.32, 15.39], [1.798, 7.668, 17.385], [6.766, 4.983, 16.688], [3.684, 5.808, 18.338], [8.424, 4.525, 17.142], [6.727, 5.95, 18.644], [5.289, 2.583, 14.335], [10.385, 3.989, 22.215], [2.523, 9.203, 18.284], [1.116, 9.967, 16.944], [0.274, 5.253, 18.218], [0.136, 8.097, 16.513], [3.118, 3.462, 17.187], [6.969, 3.54, 15.119], [6.788, 1.748, 13.577], [9.381, 1.402, 14.718], [8.429, 2.844, 13.951], [8.376, 9.355, 20.011], [3.324, 0.662, 17.62], [3.056, 8.291, 19.729], [3.427, 5.085, 16.378], [10.37, 4.714, 16.466], [6.881, 0.28, 20.368], [5.204, 6.453, 16.597], [8.726, 8.022, 13.372], [4.396, 8.109, 15.509], [0.032, 0.997, 16.19]]}, "structure_after_r2SCAN": {"cell_angstrom": [10.5, 10.5, 31.0], "elements": "Si O O O O O O O O O Si Si O Si O O O O O Si O O Si Si Si O O Si O O O O O Si Si Si Si O O O Si O Si O O Si O Si O O O O O O O Si Si O O Si O Si Si O O Si O O O O O Si Hf Hf O Hf Hf O O O Hf O Hf O O O O O O O O O O O Hf Hf O O O O O O O O O O O Hf O O O Hf O Hf Hf O Hf O O Hf O Hf Hf O O Hf O O Hf O O Hf Hf O Hf O O O Hf O Hf O O Hf O Nb O O O O O O O O Nb O O O O O O Nb O O O Nb O Nb O O Nb O O O O Nb O O O Nb Nb Nb O O Nb Nb", "tags": "010010000000111110100001100110100011110101010110101010110010011000011110111212122212222222211122112221121221121212111212122211122111212111121221111111111111111111111111111111111111111111", "positions_angstrom": [[1.001, 0.464, 6.076], [0.409, 9.805, 10.303], [0.733, 9.462, 5.45], [10.414, 1.648, 5.735], [2.263, 0.479, 11.721], [9.079, 9.995, 8.414], [3.467, 5.588, 7.289], [7.79, 6.24, 5.088], [2.524, 7.428, 5.463], [0.857, 7.606, 7.401], [3.625, 1.691, 6.54], [9.263, 5.832, 5.671], [0.19, 3.721, 10.498], [3.404, 1.621, 11.521], [2.537, 2.972, 11.655], [9.364, 5.831, 11.685], [0.577, 7.647, 12.014], [1.061, 4.887, 7.638], [8.666, 3.36, 11.945], [0.24, 6.236, 8.031], [2.949, 3.075, 7.027], [9.174, 3.035, 7.768], [0.988, 7.881, 5.799], [0.318, 6.328, 11.175], [1.765, 4.034, 10.756], [4.939, 6.402, 5.14], [7.831, 2.153, 5.71], [9.664, 2.423, 10.641], [0.173, 6.531, 9.592], [4.55, 7.909, 7.221], [4.8, 0.956, 15.464], [6.599, 3.22, 7.768], [0.977, 0.293, 7.682], [2.572, 4.368, 7.901], [8.162, 4.819, 11.33], [10.486, 0.11, 8.937], [10.408, 8.328, 13.296], [7.398, 9.046, 10.26], [10.41, 6.859, 5.079], [4.826, 9.488, 9.991], [3.802, 6.824, 6.255], [8.183, 2.242, 9.885], [9.294, 2.764, 6.144], [7.898, 4.709, 9.716], [5.089, 1.95, 5.872], [5.925, 8.377, 10.578], [2.732, 4.144, 9.465], [7.906, 3.385, 8.745], [10.112, 1.46, 11.945], [3.947, 0.714, 7.774], [10.168, 6.022, 15.873], [9.305, 6.053, 7.295], [0.035, 1.589, 9.523], [6.349, 5.993, 7.25], [6.938, 5.388, 12.197], [3.394, 0.188, 15.895], [7.565, 9.588, 8.744], [6.233, 4.165, 5.314], [3.499, 6.184, 14.908], [6.339, 5.727, 5.644], [6.504, 0.295, 8.518], [4.914, 0.366, 9.078], [0.669, 0.152, 11.681], [2.498, 0.951, 5.628], [7.126, 8.416, 7.725], [6.422, 2.822, 6.181], [9.533, 4.225, 5.419], [1.641, 5.453, 11.502], [5.707, 7.129, 9.545], [7.254, -0.155, 18.522], [4.348, 1.454, 10.205], [5.906, 7.376, 7.956], [2.05, 9.598, 21.748], [8.987, 7.636, 21.66], [8.654, 3.541, 20.212], [8.91, 6.234, 25.468], [5.064, 1.879, 21.707], [1.906, 7.488, 23.883], [6.894, 0.974, 21.875], [1.91, -0.486, 24.078], [3.659, 8.9, 24.367], [5.409, 7.488, 23.885], [5.415, 6.836, 18.573], [0.162, 5.084, 25.891], [3.659, 2.278, 25.838], [8.909, 4.762, 24.081], [0.159, 7.524, 25.84], [5.407, 2.238, 23.882], [7.155, 2.276, 25.837], [7.158, 7.527, 25.843], [3.66, -0.163, 25.892], [0.775, 0.692, 21.718], [3.783, 8.64, 22.232], [0.752, 8.048, 14.624], [3.659, 3.649, 24.367], [0.159, 8.899, 24.369], [1.866, 4.534, 20.841], [5.063, 5.915, 20.642], [0.16, 2.276, 25.836], [7.158, -0.163, 25.896], [1.91, 2.239, 23.882], [7.14, 8.859, 22.192], [9.753, 6.102, 20.775], [3.66, 5.087, 25.894], [3.742, 3.46, 22.214], [8.908, 7.489, 23.885], [5.411, -0.487, 24.077], [7.044, 4.733, 20.537], [5.916, 8.42, 20.002], [5.408, 4.763, 24.078], [9.755, 0.237, 17.947], [7.159, 8.899, 24.371], [3.318, 0.825, 21.94], [1.911, 6.234, 25.465], [1.891, 2.421, 21.656], [8.839, 0.685, 20.557], [5.516, 7.563, 21.777], [8.908, -0.488, 24.082], [5.548, 3.313, 20.172], [5.41, 0.984, 25.465], [7.357, 5.716, 14.837], [8.909, 0.985, 25.467], [5.408, 6.234, 25.467], [7.157, 5.088, 25.891], [9.798, 3.576, 14.571], [3.699, 4.461, 20.177], [7.132, 3.5, 22.269], [0.16, -0.163, 25.892], [1.91, 0.986, 25.465], [6.018, 3.039, 17.41], [4.52, 8.23, 17.352], [4.659, 1.874, 18.428], [7.158, 3.65, 24.367], [6.022, 7.893, 14.583], [0.16, 3.65, 24.366], [9.912, 7.643, 18.125], [0.225, 2.253, 16.758], [9.378, 9.11, 16.142], [10.52, 4.44, 20.074], [1.912, 4.764, 24.075], [8.678, 2.25, 21.823], [3.655, 7.528, 25.837], [8.908, 2.238, 23.883], [10.624, 0.554, 19.692], [4.899, 3.786, 15.047], [7.214, 6.907, 13.415], [1.866, 4.429, 15.811], [0.221, 8.67, 22.193], [0.66, 2.383, 19.822], [7.083, 7.765, 17.599], [5.323, 0.631, 19.988], [3.507, 9.219, 15.212], [4.385, 1.77, 12.819], [7.276, 6.368, 21.716], [8.464, 8.889, 17.858], [3.304, 2.458, 19.814], [1.752, 9.727, 19.733], [6.006, 7.889, 12.093], [0.182, 9.876, 12.99], [1.982, 0.82, 15.427], [2.104, 7.215, 17.219], [6.894, 4.443, 16.456], [3.816, 5.169, 18.308], [8.592, 4.206, 16.957], [6.824, 5.362, 18.644], [5.569, 2.117, 14.22], [10.505, 3.313, 22.198], [2.789, 8.726, 18.218], [1.287, 9.511, 17.07], [0.429, 4.692, 18.176], [0.371, 7.644, 16.463], [3.421, 2.818, 17.102], [7.281, 3.052, 14.948], [7.031, 1.364, 13.316], [9.489, 0.927, 14.752], [8.757, 2.325, 13.757], [8.586, 8.755, 19.987], [3.623, 0.142, 17.561], [3.38, 7.659, 19.55], [3.644, 4.501, 16.377], [10.557, 4.217, 16.401], [7.037, -0.378, 20.374], [5.359, 5.905, 16.577], [8.821, 7.911, 13.432], [4.457, 7.572, 15.479], [0.19, 0.499, 16.207]]}, "run_times": ["melt and quench of 2 cells with the learned potential PET-MAD, 64 runs (186 atoms): 3,165 to 6,610 s each on 4 vCPUs (AMD EPYC, Intel Xeon).", "r²SCAN relaxation, 128 runs (186 atoms): 113 to 1,153 s each on 16 vCPUs (AMD EPYC, Intel Xeon).", "HSE06 single point, 4 runs (186 atoms): 591 to 1,228 s each on 16 vCPUs (AMD EPYC, Intel Xeon)."]}